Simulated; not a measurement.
{"formula": "BiCuW2O8", "space_group": "P-1", "property": "point defect", "of": {"defect": "Mg on Cu's site"}, "method": {"name": "r²SCAN supercell at one k-point, searched from several starting structures in PBEsol, relaxed in VASP, given its energies by single points in our DFT code, corrected for its size, and set against HSE06's band edges", "program": "VASP 6.6.1 for the supercells' structures, with our DFT code for their energies, our DFT code for the band edges and the permittivity, and pydefect 0.10.1 for the correction", "known_error": "Twenty donors' levels were 0.15 eV from measured ones on average, but the seven deeper than 0.1 eV were 0.4 off and the worst 1.4; formation energies were 0.5 eV off for Schottky and Frenkel pairs, nearly all in halides, and a like calculation of neutral oxygen vacancies was 0.8 eV off. All those tests but the oxygen vacancies' had VASP's energies for the supercells, and not our DFT code's. The cells weren't relaxed again in our DFT code, which would usually change the energies only slightly. A capture's relaxation and emission peak are more sensitive to that."}, "notes": ["Charges from +1 to −1 were calculated, in a supercell of 60 atoms whose images lie 9.5 Å apart. There, at one mean-value k-point, away from Γ, VASP relaxed eleven defect structures with PBEsol, and then, with r²SCAN, the best at each charge that the defect held. A relaxation stops, often at its first step in the second functional, once it is predicted to gain under 4 meV more in the first or 8 meV in the second, and that gain is counted. One that runs out of steps may have up to 50 meV left. The size correction (after Kumagai and Oba) uses a static permittivity of 20 to 78 by axis.", "Only the nearest neighbours are listed, so longer bonds may be left out.", "The remaining notes are on the crystal's structure and ground state.", "A measured crystal that otherwise matches it is reported with a distortion to a lower symmetry, which the calculated one lacks.", "r²SCAN binds monovalent Cu in oxides too weakly against divalent Cu and the metal, by about 0.1 eV for each Cu atom in our test against measurement. So it makes Cu₂O unstable against CuO and Cu, though the real one is stable.", "r²SCAN puts Cu's and Ag's filled d levels too high, so such a compound's gap is typically 0.8 to 1.5 eV too narrow, and can close.", "With spin–orbit coupling a gap in r²SCAN is usually too narrow, so it needn't be nearer the real one than the gap without."], "caution": "Some of these results are doubtful; see the notes after them.", "structure": {"cell": {"a": 5.01, "b": 6.052, "c": 6.161, "alpha": 109.45, "beta": 92.08, "gamma": 112.49}, "sites": [["Bi", "1a", 0, 0, 0], ["Cu", "1f", 0.5, 0, 0.5], ["W", "2i", 0.2443, 0.4767, 0.6667], ["O", "2i", 0.003, 0.254, 0.7759], ["O", "2i", 0.032, 0.6899, 0.6623], ["O", "2i", 0.4608, 0.2968, 0.5227], ["O", "2i", 0.4965, 0.7255, 0.9244]], "relaxed_in": "r²SCAN", "starting_structure": "a measured one from the Crystallography Open Database"}, "values": {"host_band_gap_eV": 2.35, "stable_charges": [1, 0], "further_charges_may_be_stable": true, "transition_levels": [{"charges": "+1/0", "above_valence_band_eV": 1.83, "below_conduction_band_eV": 0.52, "kind": "electron localised at the defect"}], "formation_energy_with_fermi_level_at_valence_band_top_eV": {"+1": -0.13, "0": 1.7}, "formation_energy_with_fermi_level_in_mid_gap_eV": 1.05, "growth_for_these_energies": {"favours_the_defect": "most", "chemical_potentials_from_elements_at_0_K_eV": {"Mg": -5.13, "Cu": 0.0}, "in_equilibrium_with": ["the phases into which the crystal would decompose, in its place", "solid CuO from the Materials Project", "solid WO₃ from the Materials Project", "solid MgWO₄ from the Materials Project"]}, "unpaired_electrons": {"+1": 0, "0": 1}, "capture_of_a_carrier": {"charge_before": 0, "captures": "hole", "zero_phonon_line_eV": 1.83, "relaxation_energy_eV": 0.69, "mean_phonon_energy_meV": 68, "huang_rhys_factor": 10.1, "classical_barrier_to_nonradiative_capture_eV": 0.48, "emission_peak_if_radiative_eV": 1.15, "emission_width_at_300_K_eV": 0.55}}, "ground_state": {"method": "r²SCAN", "program": "our DFT code", "energy_above_hull_meV_per_atom": 28, "magnetic_order": "none"}, "notes_on_the_results": {"notes": ["Aligned by the mean electrostatic potential, HSE06's valence-band top lies 0.72 eV below r²SCAN's, and its conduction-band bottom 0.33 eV above r²SCAN's, whose gap is 1.29 eV with the supercell's settings. These values leave out spin–orbit coupling, which narrows the ground state's gap by 0.41 eV. Unless it is said below, a deep level stays put while those edges move, so its depth changes by that edge's shift.", "The formation energies and levels are from single points in our DFT code with r²SCAN, at the same k-point, on the structures that VASP relaxed: the perfect cell's and the defect's at charges of +1, 0 and −1, and also as the trapped electron distorts it. The elements' energies are our DFT code's too, as the chemical potentials are. The structures, the spins, the orbitals that decide which states count and the relaxation that follows a capture are VASP's. So are r²SCAN's own gap and band edges above, and the energy by which the perfect crystal traps a carrier, which therefore compares only roughly with the energies here.", "At the level (+1/0) the electron is localised on a single W (one with 6 O neighbours). Its energy is taken from the orbital that it fills, in the distorted cell with that orbital empty, since r²SCAN would spread it out, and moves with the conduction-band bottom from r²SCAN to HSE06. It isn't known whether the defect can turn negative, since no starting structure put a second electron into the first one's distortion.", "At a charge of +1, it has 6 O at 2.03 to 2.32 Å, where Cu had 2 O at 1.84 Å, and lies 1.2 Å off the site. At a charge of 0 the defect has the localised electron. 61% of its orbital is on one W, with 8% on one O nearby. The W's 6 bonds to O, of 1.76 to 2.28 Å, change by between −0.01 and +0.10 Å.", "These energies put the crystal 28 meV per atom above its competing phases of other formulas, which is within the functional's error, so it is taken as level with them, which narrows the chemical potentials' range or fixes them.", "At a charge of 0 the defect can capture a hole from the valence-band top, which frees 1.83 eV. The atoms then move, by 2.7 amu^½ Å in mass-weighted distance, and give 0.69 eV to phonons, so the emission peaks at 1.15 eV. Of that relaxation, 0.25 eV is the correction for the cell's size, mostly for the ions' polarisation beyond it. The motion and its forces are only those within the cell. By the forces that set off that motion, the phonons' mean energy is 68 meV, and so the Huang–Rhys factor is 10. That makes the band 0.51 eV wide at half its height in the cold, and 0.55 eV at 300 K. The two states' parabolas cross 0.48 eV up, which is the classical barrier to capture without light. Any error in HSE06's gap passes into these energies. Stiff modes rule the phonons' mean energy, so the Huang–Rhys factor is a lower bound. In our tests in GaN, this method's emission peaks were 0.15 to 0.9 eV too low.", "At a charge of −1 the extra electrons spread widely from each of the search's usual starting structures that settled in PBEsol, whose conduction band lies too low. So three distorted starting structures were relaxed again at a k-point where that band lies 0.16 eV higher. None gave a settled structure with those electrons localised in the gap. A DX centre isn't ruled out.", "By this method an electron also traps itself in the perfect crystal, by 0.27 eV, so no more than the rest of its depth binds it to the defect.", "O₂ is taken as no richer than at 1000 K and 1 bar, and all else is at 0 K. With the Fermi level less than 0.13 eV above the valence-band top its energy is below zero, so it would form until it had pushed the Fermi level back.", "The remaining notes are on the crystal's structure and ground state.", "The crystal's relaxation began in space group P1 with 12 atoms in the primitive cell, and ended within 0.03 Å of the higher symmetry of space group P-1."]}, "run_times": {"this_property": ["Our DFT code, r²SCAN single point, 6 runs: from 11 s (12 atoms, 64 k-points) to 93 s (60 atoms, 1 k-point, spin-polarised) on 4 vCPUs, summing to 5.1 min.", "Our DFT code, r²SCAN single point (12 atoms, 240 k-points): 10 s on 16 vCPUs (AMD EPYC).", "Our DFT code, HSE06 single point with band energies (12 atoms, 120 k-points, bands at 5 k-points): 4.8 min on 16 vCPUs (AMD EPYC).", "Our DFT code, r²SCAN single point with band energies (12 atoms, 120 k-points, bands at 4 k-points): 25 s on 4 vCPUs (AMD EPYC).", "Our DFT code, r²SCAN DFPT Γ-point phonons, permittivity and Born charges with their ground state (12 atoms, 150 k-points, further k-points of its own for the field's response): 81 s on 16 vCPUs (AMD EPYC).", "pydefect, finite-size charge corrections, 18 runs: 2 to 5 s each on 4 vCPUs, summing to 52 s.", "Our DFT code, r²SCAN single point with band energies (12 atoms, 120 k-points, bands at 15 k-points): 33 s on 4 vCPUs (Intel Xeon).", "Its runs, timed or not, include those on the perfect crystal, and any on an element, but not those behind its hull of competing phases."]}}